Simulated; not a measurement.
{"formula": "BaAuGe", "space_group": "P6_3/mmc", "property": "magnetic ground state among collinear orders", "method": {"name": "r²SCAN", "program": "dft", "known_error": "On metals with no moment on V to Ni or in an f shell in our tests, it told rightly whether a magnet has a net moment or is an antiferromagnet in 4 of 7, gave moments to 7 of 18 that have no magnetic order, and made weak magnets' moments several times too large. Its competing phases and elements may have used any of our builds. Put on one zero, their energies agreed within 0.13 meV per atom in nine of ten, but about one magnetic run in fifty ended in another state."}, "notes": ["The moments are spins alone, and a site's is that within a sphere whose radius is about 0.4 of its atom's shortest bond.", "The values with spin–orbit coupling rest on a further run, with no atom moved and the spins started along c. All the others leave it out."], "caution": "Some of these results are doubtful; see the notes after them.", "values": {"magnetic_order": "ferromagnetic", "kind_of_order_is_decided_in_this_method": false, "net_moment_μB_per_formula_unit": 0.15, "magnetisation_T": 0.021, "site_moments_μB": {"Ge": 0.04}, "spin_polarisation_at_fermi_level_percent": -18, "with_spin_orbit": {"net_spin_moment_μB_per_formula_unit": 0.17}, "without_it_on_the_same_k_points": {"net_spin_moment_μB_per_formula_unit": 0.12}, "list_of_orders": [{"order": "parallel spins", "energy_meV_per_magnetic_atom": 0}, {"order": "no moments", "energy_meV_per_magnetic_atom": 3.4}]}, "structure": {"cell": {"a": 4.463, "c": 9.82}, "sites": [["Ba", "2a", 0, 0, 0], ["Au", "2c", "1/3", "2/3", 0.25], ["Ge", "2d", "1/3", "2/3", 0.75]], "relaxed_in": "r²SCAN", "starting_structure": "a calculated one from the Alexandria database"}, "ground_state": {"method": "r²SCAN", "program": "dft", "energy_above_hull_meV_per_atom": 35}, "notes_on_the_results": {"notes": ["By their coarse meshes of k-points, the list's energies can be several meV off.", "The polarisation is averaged over about 0.1 eV, and is negative since it favours the minority spin.", "The magnetic order is undecided, since the lowest states are too close to rank with confidence. The values are for one of them. DFT often gives a metal weak moments that the real one lacks, so this one's may not be real.", "No state is clearly lower than this one, of those found from six collinear starts. The list's distances and energies, per Ge, are from rougher runs with fewer k-points, on the structure relaxed from parallel spins. With the two compared states relaxed and with the full k-points, the best other state lies 0.7 meV per Ge higher. Most of the moment lies outside the spheres of the atoms that count as magnetic, so these energies aren't couplings between those atoms' spins. One rougher run, whose opposed spins are slight within the atomic spheres, ended 1.6 meV per Ge below parallel spins, and isn't counted among the other states."]}}